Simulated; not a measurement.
{"fragment": "Ti(CH3CH(CH3)O)4", "formula": "TiC12H28O4", "face": "γ-TiAl(110)", "about": "Part of a network of reactions for the thermal atomic layer deposition of TiAl on itself. The slab was cut from the crystal at rev-vdW-DF2's lattice (a = 2.808, c = 4.064 Å), and is 8.4 Å thick, with its lowest 57% of atoms held and Al outermost. Its indices are those of the usual four-atom cell, whose a is √2 times that one. In rev-vdW-DF2 it had the lowest surface energy, by only 1 to 3%, of 8 endings of 5 low-index faces that aren't polar, each in its smallest cell, at chemical potentials midway between those of the film's equilibria with its two neighbouring solids. In rev-vdW-DF2's tests of this slab with Cl, CO and an adatom, a finer k-mesh than the energies' moved an energy of adsorption by up to 0.02 eV (1.3%), a wider cell (where the site was the same) by 0.02 eV (1.4%), and more held layers by 0.09 eV (6.0%), where the percentages are of those energies' mean size. The film is taken to be this form of the crystal, though it may grow in another, or be amorphous. The clean slab has no moment in rev-vdW-DF2, but r²SCAN+rVV10 has a magnetic state that is 5 meV an atom lower, which isn't used.", "method": "Plane-wave PAW DFT. rev-vdW-DF2 made the structures and vibrations, from starts that learned potentials proposed, and r²SCAN+rVV10, optB88-vdW and RPBE are single points on those structures. optB88-vdW is close kin to rev-vdW-DF2, so their agreement shows little, and RPBE has no dispersion, so it binds large fragments too weakly. A star marks what is adsorbed. Each fragment is alone in its cell on a clean face, where a film that grows is crowded and rough. Energies are electronic, with no zero-point energy unless they say so. The slab is Al64Ti48, with its lowest 64 atoms held, in a cell of 1.83 nm² by 27.5 Å, with a dipole correction. Its k-mesh is 2×2 shifted for structures and 2×2 shifted for energies, which are extrapolated from a Gaussian smearing of 0.2 eV. Each energy had a search for lower electronic states. rev-vdW-DF2's also tested for a magnet, and the other methods have spin only where it found one. Free molecules and solids were relaxed in rev-vdW-DF2 too, in cells and meshes of their own, and each method has one cutoff for them and the slab. Atoms count as bonded within 1.22 times the sum of their covalent radii plus 0.1 Å, and hollows of different stacking aren't told apart. Wavenumbers are with the slab held still, so by the reduced mass the stretch of a bond to one of its atoms is too low, by up to about half where that atom is much the lighter.", "search": "The learned potential PET-MAD relaxed 112 starts, which were made by bringing the free molecule down onto the face, and as that could put its centre on the slab, 72 more that were docked. It then tried 96 changes to the lowest. Another learned potential relaxed 144 more starts. DFT relaxed 4 of the proposed structures.", "known_errors": ["Against 9 binding energies of H, O and small molecules on Ru, Rh and Ir, derived from measurements, the mean absolute error was 0.33 eV (29% of the mean size) in rev-vdW-DF2, 0.49 (43%) in r²SCAN+rVV10, 0.33 (29%) in optB88-vdW and 0.29 (25%) in RPBE. In rev-vdW-DF2, all of them were too strong. RPBE's error is mostly that of NH₃ and two alkanes, which it binds too weakly or not at all. In rev-vdW-DF2, 7 differences between them of over 0.2 eV (0.61 on average) were 25% off, and 100% had the right sign. So rev-vdW-DF2 missed our pass mark (0.2 eV and 25%, with differences under 50% off and 85% right in sign). Trends between faces are barely tested. No measured case had a halogen, a precursor or a large ligand, or was on Mo or a compound.", "In all 26 whole reactions that were checked against tabulated enthalpies (of metal halides, carbonyls and RuO₄), all four methods put the way from the gaseous precursor to the film too far uphill, by a mean 1.6 to 1.9 eV a molecule (47% to 57% of the mean size). Their spread doesn't show this error, and how it's shared among the steps is unknown.", "A random 75 early fragments were searched again, about three times as hard and from another seed. In rev-vdW-DF2 that found a state over 0.1 eV lower (3% of a mean formation energy) in 6 of them, by at most 0.8 eV. The larger ones among them had had about 50 to 65 starts on PET-MAD, where later ones have 112."], "adsorption_energy_eV": {"reaction": "Ti(CH3CH(CH3)O)4(g) → Ti(CH3CH(CH3)O)4*", "rev-vdW-DF2": -3.28, "r²SCAN+rVV10": -3.61, "optB88-vdW": -3.56, "RPBE": -0.54, "range": "3.07 eV, 112% of their mean size (0.33 eV without RPBE)", "signs": "agree"}, "formation_energy_eV": {"reaction": "Ti(solid) + 12 CH4(g) + 4 H2O(g) → Ti(CH3CH(CH3)O)4* + 14 H2(g)", "rev-vdW-DF2": 0.96, "r²SCAN+rVV10": 1.47, "optB88-vdW": 0.23, "RPBE": 6.23, "range": "6.00 eV, 270% of their mean size (1.24 eV without RPBE)", "signs": "agree"}, "desorption": {"about": "Whole, by detailed balance with an ideal gas, assuming that every collision sticks with no barrier, on 15 sites a nm². It may react sooner. The adsorbate's atoms vibrate harmonically on a rigid slab, with imaginary modes and those under 50 cm⁻¹ raised to that, which understates the entropy of what is loosely bound.", "°C": [200, 300, 400], "rev-vdW-DF2_zero_point_change_on_adsorbing_eV": 0.05, "free_energy_of_adsorption_at_10_Pa_eV": {"rev-vdW-DF2": [-1.37, -0.98, -0.59], "r²SCAN+rVV10": [-1.69, -1.3, -0.92], "optB88-vdW": [-1.65, -1.26, -0.87]}, "log10_rate_constant_per_s": {"rev-vdW-DF2": [-10.9, -5.0, -0.8], "r²SCAN+rVV10": [-14.4, -7.8, -3.2], "optB88-vdW": [-13.9, -7.5, -2.9], "range": [3.5, 2.8, 2.4]}, "unbound_at_this_structure_or_too_weakly_bound_for_a_rate_in": ["RPBE"]}, "in_rev-vdW-DF2": {"bonded": "Ti to 4 Al and 1 Ti; O to 1 Al (×4)", "bonds_to_the_slab_Å": {"Ti1–Ti(s)": [2.77], "Ti1–Al(s)": [2.86, 2.86, 2.86, 2.86], "O12–Al(s)": [1.88], "O23–Al(s)": [1.88], "O34–Al(s)": [1.88], "O45–Al(s)": [1.88]}, "own_bonds_Å": {"C2–C6": 1.52, "C6–C8": 1.52, "Ti1–O12": 2.04, "C6–O12": 1.45, "C13–C17": 1.52, "C17–C19": 1.52, "Ti1–O23": 2.06, "C17–O23": 1.45, "C24–C28": 1.52, "C28–C30": 1.52, "Ti1–O34": 2.06, "C28–O34": 1.45, "C35–C39": 1.52, "C39–C41": 1.52, "Ti1–O45": 2.04, "C39–O45": 1.45}, "bader_charge_e": -1.97, "bader_charges_e": {"Ti1": 1.36, "C2": 0.02, "C6": 0.48, "C8": 0.0, "O12": -1.31, "C13": 0.02, "C17": 0.48, "C19": 0.01, "O23": -1.32, "C24": 0.02, "C28": 0.48, "C30": 0.01, "O34": -1.32, "C35": 0.0, "C39": 0.48, "C41": 0.02, "O45": -1.31}, "work_function_eV": {"clean": 4.27, "with_it": 3.3}, "d_band_centre_of_the_bonded_atoms_when_clean_eV": 1.13, "largest_move_of_a_slab_atom_Å": 0.2, "wavenumbers_cm-1": "44 53 62 75 84 89 96 100 105 109 133 138 140 143 148 185 189 199 203 209 214 219 229 229 235 241 255 257 274 282 288 295 298 349 353 399 401 412 415 440 441 491 498 504 506 533 538 810 811 814 819 894 896 898 899 905 907 909 911 912 913 917 925 1088 1089 1093 1098 1112 1114 1117 1117 1143 1145 1154 1155 1303 1304 1305 1306 1315 1316 1328 1328 1342 1343 1346 1347 1359 1360 1363 1364 1420 1420 1421 1421 1421 1426 1427 1427 1435 1435 1439 1441 1448 1448 1450 1454 2865 2866 2913 2914 2927 2928 2930 2931 2932 2936 2944 2946 2991 2992 2998 2998 2999 3000 3003 3004 3011 3011 3027 3028 3029 3029 3030 3030", "poses_and_their_eV_above_it_on_the_structures_mesh": [["Ti to 4 Al and 1 Ti; O to 1 Al (×4)", 0.0], ["Ti to 4 Al and 1 Ti; O to 1 Al (×4)", 0.11]], "structure_Å": "Ti1 0.00 0.00 1.59; C2 -1.36 3.48 3.55; H3 -1.24 3.97 4.54; H4 -1.56 4.27 2.81; H5 -2.23 2.82 3.60; C6 -0.09 2.73 3.19; H7 0.12 1.98 3.97; C8 1.10 3.66 3.07; H9 1.99 3.13 2.70; H10 0.88 4.48 2.37; H11 1.33 4.09 4.05; O12 -0.31 1.98 1.96; C13 2.15 -0.02 4.38; H14 1.93 1.00 4.73; H15 2.80 -0.50 5.13; H16 1.21 -0.58 4.33; C17 2.87 0.03 3.04; H18 3.19 -0.99 2.75; C19 4.09 0.94 3.12; H20 4.62 1.01 2.16; H21 4.79 0.54 3.87; H22 3.79 1.95 3.43; O23 1.96 0.49 2.00; C24 -2.15 0.02 4.38; H25 -2.79 0.50 5.13; H26 -1.21 0.58 4.33; H27 -1.93 -1.00 4.73; C28 -2.87 -0.03 3.04; H29 -3.19 0.99 2.75; C30 -4.09 -0.94 3.12; H31 -4.62 -1.01 2.16; H32 -4.79 -0.54 3.87; H33 -3.79 -1.95 3.43; O34 -1.96 -0.49 2.00; C35 -1.10 -3.66 3.07; H36 -1.33 -4.09 4.05; H37 -0.88 -4.48 2.37; H38 -1.99 -3.13 2.70; C39 0.09 -2.73 3.19; H40 -0.12 -1.98 3.97; C41 1.36 -3.48 3.55; H42 1.56 -4.27 2.81; H43 1.24 -3.97 4.54; H44 2.23 -2.82 3.60; O45 0.31 -1.98 1.96; Ti(s) 0.00 0.00 -1.18; Al(s) -2.37 -0.80 0.19; Al(s) -0.01 2.49 0.17; Al(s) 0.01 -2.49 0.17; Al(s) 2.37 0.80 0.19"}, "run_times": ["a search for a fragment's poses with the learned potential PET-MAD (157 atoms): 3,664 s on 16 vCPUs (AMD EPYC).", "relaxations with a learned potential, and not DFT (157 atoms): 51 s on one shared H100.", "rev-vdW-DF2 relaxation of a slab, 5 runs (112 to 157 atoms): 58 to 939 s each on 16 vCPUs (AMD EPYC, Intel Xeon).", "rev-vdW-DF2 single point on a slab, with a search for lower electronic states, 3 runs (112 to 157 atoms): 32 to 2,187 s each on 16 vCPUs (AMD EPYC, Intel Xeon).", "r²SCAN+rVV10 single point on a slab, with a search for lower electronic states, 2 runs (112 to 157 atoms): 96 to 152 s each on 16 vCPUs (AMD EPYC).", "optB88-vdW single point on a slab, with a search for lower electronic states, 2 runs (112 to 157 atoms): 53 to 139 s each on 16 vCPUs (AMD EPYC, Intel Xeon).", "RPBE single point on a slab, with a search for lower electronic states, 2 runs (112 to 157 atoms): 35 to 144 s each on 16 vCPUs (AMD EPYC, Intel Xeon).", "rev-vdW-DF2 force constants of an adsorbate by finite differences in the DFT code, 8 runs (157 atoms): 958 to 2,518 s each on 16 vCPUs (AMD EPYC, Intel Xeon)."]}